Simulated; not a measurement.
{"material": "amorphous As₂₇Se₄₃S₃₀", "family": "selector and phase-change alloys", "design": {"base": "Se", "second": "As", "second_percent": 27, "third": "S", "third_percent": 30, "fourth": null, "fourth_percent": 0}, "nominal_atomic_percent": {"As": 27.0, "S": 30.0, "Se": 43.0}, "method": "One cell of this glass, which learned potentials quenched from the melt and DFT then relaxed. One cell's values scatter about the glass's. The melts were cooled under a load, which was chosen to bring six trial glasses near their measured densities. So fast a quench leaves more disorder than a real glass has, and the composition may really crystallise or unmix. VASP then calculated the cells in r²SCAN+rVV10 at one k-point, without spin. A cell counts as relaxed if no force is over 0.15 eV/Å. A learned potential proposes how the ions follow a strain or a field, and directions in which it slides are pinned. That can leave one cell's modulus a fifth too high. The moduli are Voigt's averages, an upper bound. Neighbours are counted within 0.4 Å of the sum of their covalent radii but not across four-membered rings, and their means are over the atoms. The mean bond length averages each kind of bond's median. The formation energy is from the elements' crystals and molecules, whose runs had their own cutoff and k-meshes, with no correction. The electrons' responses are plain r²SCAN's. The spectrum is of independent electrons on a finer mesh, with the empty bands raised by HSE06's shift. Tauc's line is fitted where α is 100,000 to 400,000 per cm. The index is at 1550 nm, from that spectrum alone. The index leaves out the defects' absorption, below the Tauc gap or under 0.25 eV in r²SCAN. A nearly gapless cell's index can be a fifth from the others'.", "check_against_measurements": {"summary": "Against measurements on chalcogenide films and glasses, this method's mean error, and its root-mean-square error in a change, were: density 3% low and 4% (32 cases, and 1 with no value); Young's modulus 14% low and 20% (32 cases); index 7% high and 11% (18 cases); dielectric constant κ 4% high and 24% (8 cases, and 2 with no value); Tauc gap 22% low and 29% (27 cases). Over amorphous materials of all sorts, they were 1% high and 2% for 50 bond lengths, and 1% high and 13% for 53 coordination numbers. Between like materials the Tauc gap did no better than predicting no change. There were too few cases to judge dielectric constant κ. No formation energy or thermal conductivity was compared.", "properties": {"density": {"bar": "met", "least_change_taken_as_resolved": "10%"}, "Young's modulus": {"bar": "missed, with an error in a change of 20%, against a bar of 13% and 44% for predicting no change", "least_change_taken_as_resolved": "22%"}, "refractive index": {"bar": "missed, with an error in a change of 11%, against a bar of 3.5% and 22% for predicting no change", "least_change_taken_as_resolved": "13%"}, "mean bond length": {"bar": "missed, with an error in a change of 2.7% among films, against a bar of 2% and 22% for predicting no change", "least_change_taken_as_resolved": "4%"}, "mean coordination number": {"bar": "missed, with an error in a change of 13% (15% among films), against a bar of 10% and 69% for predicting no change", "least_change_taken_as_resolved": "17%"}}, "failed": {"Tauc gap, between like materials": "an error in a change of 29%, against a bar of 9% and 24% for predicting no change"}}, "atoms_in_the_cell": {"As": 28, "S": 31, "Se": 44}, "density_g_per_cm3": 3.72, "youngs_modulus_gpa": 13.821, "mean_coordination": 2.252, "mean_bond_length_angstrom": 2.326, "formation_energy_ev_per_atom": 0.005, "bulk_modulus_gpa": 12.223, "shear_modulus_gpa": 5.269, "failures": [], "structure_from_the_learned_potential": {"cubic_cell_side_angstrom": 14.155, "positions_angstrom": {"As": [[6.698, 10.941, 11.685], [0.576, 2.6, 12.03], [12.95, 10.298, 11.502], [10.506, 8.996, 1.747], [9.071, 3.199, 2.365], [0.557, 4.931, 0.44], [11.205, 1.284, 4.412], [5.105, 10.734, 7.762], [2.945, 13.138, 6.994], [2.805, 9.618, 13.481], [0.435, 1.389, 5.327], [2.018, 3.505, 3.102], [5.858, 10.61, 0.666], [5.809, 1.199, 1.429], [2.067, 8.404, 10.616], [5.109, 1.154, 9.374], [7.669, 0.002, 12.446], [14.135, 9.052, 2.354], [11.233, 3.91, 8.919], [10.738, 7.18, 7.977], [0.051, 7.952, 7.402], [3.199, 8.123, 5.948], [12.192, 11.642, 0.346], [0.525, 13.327, 2.29], [4.989, 10.512, 4.207], [2.713, 3.328, 8.574], [8.221, 7.56, 11.76], [8.498, 6.851, 2.986]], "S": [[2.498, 10.497, 11.363], [9.649, 13.921, 13.538], [11.112, 2.23, 2.316], [13.813, 13.179, 7.87], [1.187, 2.782, 0.011], [12.548, 13.486, 1.565], [3.586, 8.749, 3.813], [4.136, 13.366, 10.224], [1.92, 7.655, 12.773], [4.283, 8.244, 10.142], [9.2, 3.558, 0.063], [9.057, 7.485, 0.865], [1.055, 7.588, 5.426], [3.897, 12.913, 13.63], [6.045, 9.62, 5.988], [2.938, 10.787, 7.121], [10.523, 1.763, 8.892], [12.303, 10.6, 9.309], [14.041, 11.257, 8.42], [8.522, 12.684, 4.897], [3.916, 1.717, 7.52], [0.029, 1.252, 3.104], [7.996, 1.994, 11.346], [6.003, 1.164, 3.679], [6.919, 13.371, 1.535], [10.829, 9.867, 12.141], [7.808, 10.656, 13.659], [9.831, 8.477, 3.85], [1.766, 3.244, 5.35], [5.811, 3.787, 13.057], [6.368, 4.701, 3.803]], "Se": [[0.486, 11.93, 4.29], [3.853, 5.752, 6.218], [9.227, 10.424, 7.602], [12.568, 2.81, 5.623], [12.743, 10.417, 3.705], [3.842, 2.786, 10.616], [5.214, 3.014, 4.596], [1.375, 4.83, 11.351], [12.392, 2.935, 12.378], [8.323, 0.229, 6.279], [10.678, 7.662, 11.703], [5.394, 13.037, 7.077], [14.022, 5.613, 8.095], [5.607, 5.95, 7.724], [7.544, 4.942, 13.958], [2.983, 5.733, 2.916], [8.738, 8.18, 7.076], [10.191, 11.5, 5.749], [12.489, 4.971, 13.576], [2.777, 13.807, 11.869], [8.065, 5.724, 10.19], [2.739, 13.55, 4.686], [12.765, 12.547, 12.302], [12.448, 7.554, 1.533], [13.669, 5.882, 10.41], [5.019, 8.66, 13.684], [0.29, 0.262, 9.712], [8.97, 14.154, 1.507], [6.818, 9.816, 2.725], [4.334, 5.344, 13.181], [10.074, 4.717, 10.919], [0.424, 2.317, 8.623], [3.65, 0.028, 1.238], [8.128, 12.628, 10.681], [4.692, 6.085, 9.93], [10.153, 5.144, 3.323], [10.01, 5.009, 7.165], [8.336, 1.704, 9.212], [9.122, 2.202, 5.253], [0.213, 10.635, 0.515], [7.61, 9.27, 10.189], [12.132, 8.047, 6.206], [14.06, 4.621, 2.746], [5.09, 5.312, 1.998]]}}, "structure_relaxed_by_dft": {"cubic_cell_side_angstrom": 14.311, "positions_angstrom": {"As": [[6.837, 11.129, 11.873], [0.462, 2.577, 12.141], [13.027, 10.53, 11.514], [10.563, 9.083, 1.637], [9.229, 3.299, 2.543], [0.533, 4.952, 0.398], [11.433, 1.362, 4.501], [5.01, 10.9, 7.734], [2.98, 13.429, 6.975], [2.908, 9.577, 13.729], [0.543, 1.394, 5.462], [2.042, 3.478, 3.165], [5.942, 10.633, 0.672], [5.867, 0.943, 1.39], [2.097, 8.557, 10.809], [5.115, 1.161, 9.6], [7.82, 0.015, 12.649], [14.296, 9.155, 2.217], [11.277, 4.031, 9.072], [10.771, 7.301, 8.033], [0.048, 7.908, 7.441], [3.149, 8.211, 5.937], [12.376, 11.801, 0.314], [0.506, 13.476, 2.433], [4.972, 10.619, 4.159], [2.697, 3.323, 8.754], [8.398, 7.776, 11.876], [8.644, 6.974, 3.155]], "S": [[2.67, 10.57, 11.658], [9.779, 14.042, 13.779], [11.224, 2.28, 2.375], [14.204, 13.215, 7.863], [1.132, 2.81, 14.269], [12.709, 13.599, 1.623], [3.535, 8.849, 3.809], [4.113, 13.501, 10.348], [1.957, 7.672, 12.923], [4.307, 8.28, 10.352], [9.262, 3.528, 0.148], [9.039, 7.551, 0.965], [1.023, 7.574, 5.433], [3.983, 12.954, 13.71], [6.012, 9.797, 5.981], [2.891, 11.079, 6.993], [10.558, 1.872, 9.033], [12.373, 10.907, 9.35], [14.225, 11.311, 8.515], [8.672, 12.897, 4.966], [4.015, 1.799, 7.71], [14.205, 1.22, 3.295], [8.175, 2.019, 11.585], [6.187, 1.031, 3.639], [7.082, 13.357, 1.593], [10.957, 10.068, 12.303], [7.921, 10.682, 13.832], [10.006, 8.67, 3.812], [1.803, 3.331, 5.412], [5.829, 3.918, 13.431], [6.411, 4.543, 3.919]], "Se": [[0.322, 11.95, 4.359], [4.026, 5.912, 6.107], [9.314, 10.545, 7.604], [12.729, 2.918, 5.696], [12.917, 10.468, 3.69], [3.73, 2.726, 10.835], [5.245, 2.777, 4.571], [1.327, 4.809, 11.468], [12.453, 2.989, 12.57], [8.41, 0.296, 6.32], [10.87, 7.841, 12.016], [5.44, 13.217, 7.192], [14.092, 5.59, 8.169], [5.643, 6.238, 7.74], [7.74, 4.991, 14.079], [3.106, 5.68, 2.958], [8.843, 8.32, 6.976], [10.332, 11.724, 5.84], [12.598, 5.05, 13.699], [2.789, 13.92, 12.041], [8.251, 6.058, 10.175], [2.721, 14.019, 4.71], [12.897, 12.757, 12.434], [12.57, 7.7, 1.412], [13.827, 5.918, 10.495], [5.137, 8.655, 13.861], [0.355, 0.191, 9.731], [9.066, 0.006, 1.576], [6.817, 9.823, 2.766], [4.612, 5.534, 12.89], [10.028, 4.82, 11.077], [0.403, 2.302, 8.766], [3.742, 14.04, 1.29], [8.286, 12.798, 10.891], [4.521, 6.138, 9.852], [10.341, 5.283, 3.391], [10.032, 5.089, 7.312], [8.394, 1.81, 9.418], [9.308, 2.261, 5.34], [0.263, 10.808, 0.455], [7.751, 9.464, 10.331], [12.263, 8.057, 6.278], [14.279, 4.635, 2.75], [5.249, 5.186, 2.141]]}}, "run_times": ["melt and quench on a learned NEP in LAMMPS, and an anneal on PET-MAD-S 1.6, 6 runs (97 to 103 atoms): 760 to 1,125 s each on 4 vCPUs (AMD EPYC, Intel Xeon).", "r²SCAN+rVV10 relaxation in VASP, 6 runs (97 to 103 atoms): 479 to 1,387 s each on 16 vCPUs (AMD EPYC, Intel Xeon).", "r²SCAN response to a field in VASP, 2 runs (97 atoms): 937 to 2,087 s each on 16 vCPUs (AMD EPYC, Intel Xeon).", "r²SCAN+rVV10 force constants in VASP, 2 runs (97 atoms): 400 to 455 s each on 16 vCPUs (AMD EPYC, Intel Xeon).", "r²SCAN+rVV10 elastic constants in VASP, 6 runs (97 to 103 atoms): 1,012 to 1,489 s each on 16 vCPUs (AMD EPYC, Intel Xeon).", "HSE06 levels in VASP, 4 runs (97 to 103 atoms): 160 to 1,809 s each on 16 vCPUs (AMD EPYC, Intel Xeon).", "r²SCAN optical spectrum in VASP, 4 runs (97 to 103 atoms): 359 to 665 s each on 16 vCPUs (AMD EPYC, Intel Xeon).", "r²SCAN response to a field in VASP, with no result, 2 runs: 175 to 208 s each on 16 vCPUs (AMD EPYC, Intel Xeon)."]}